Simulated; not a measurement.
{"formula": "C10H6N4O5Zn", "space_group": "P-1", "property": "refractive index and optical absorption", "method": {"name": "r²SCAN+rVV10 by independent particles, moved to HSE06's gap, without excitons, local fields, phonons or spin–orbit coupling", "program": "dft", "known_error": "In our tests on 54 crystals with direct gaps over 1.2 eV, it missed the refractive index measured below the gap by 3% on average, while Abbe numbers were about a quarter too high, and absorption near the edge was often only half the measured."}, "notes": ["Local fields would lower the index and the absorption most for light polarised perpendicular to its layers. In our tests on four layered semiconductors, that index less the one within the layers was 0.2 to 0.6 too high, so a large birefringence may be half the real one, and a small one many times too small or of the wrong sign.", "The onsets share the error of HSE06's gap. In our tests on 150 semiconductors to which it gave 1 to 4 eV, HSE06 missed the measured gap by 0.3 eV on average, and was up to about 1 eV too narrow in ionic ones.", "Coordinates of k are in the reciprocal axes of the conventional cell.", "The remaining notes are on the crystal's structure and ground state.", "The gap in r²SCAN+rVV10 is typically 20 to 30% too narrow, by our tests."], "values": {"refractive_index_at_long_wavelengths": 1.97, "electronic_permittivity": 3.88, "refractive_index_at_589_nm": 2.1, "refractive_index_at_589_nm_by_polarisation": {"at 30° from a": 1.6, "at 64° from b": 2.31, "at 28° from c": 2.31}, "birefringence_at_long_wavelengths": 0.587, "birefringence_at_589_nm": 0.717, "abbe_number": null, "onset_of_direct_absorption_at_1_per_μm_eV": 2.66, "onset_above_band_gap_eV": 0.03, "onset_of_direct_absorption_at_10_per_μm_eV": 3.12, "direct_absorption_at_589_nm_per_μm": 0, "efficiency_of_an_ideal_solar_cell_0.5_μm_thick_by_direct_absorption_percent": 9.1}, "structure": {"cell": {"a": 7.126, "b": 7.85, "c": 9.744, "alpha": 111.59, "beta": 107.33, "gamma": 92.09}, "sites": [["Zn", "2i", 0.0492, 0.3473, 0.1054], ["C", "2i", 0.0339, 0.1191, 0.4295], ["C", "2i", 0.0771, 0.2435, 0.3587], ["C", "2i", 0.0887, 0.0523, 0.6612], ["C", "2i", 0.1228, 0.1719, 0.5926], ["C", "2i", 0.2234, 0.7403, 0.212], ["C", "2i", 0.2484, 0.3536, 0.6853], ["C", "2i", 0.3702, 0.8685, 0.3592], ["C", "2i", 0.3966, 0.8411, 0.4964], ["C", "2i", 0.4519, 0.0443, 0.2147], ["C", "2i", 0.4749, 0.027, 0.3626], ["O", "2i", -0.0031, 0.8101, 0.7926], ["O", "2i", 0.1076, 0.6124, 0.2111], ["O", "2i", 0.2724, 0.2931, 0.0242], ["O", "2i", 0.3363, 0.4205, 0.8305], ["O", "2i", 0.4504, 0.8286, 0.7974], ["N", "2i", 0.1915, 0.4055, 0.4443], ["N", "2i", 0.2001, 0.767, 0.082], ["N", "2i", 0.2681, 0.4532, 0.602], ["N", "2i", 0.3208, 0.9103, 0.0867], ["H", "2i", 0.1545, 0.0917, 0.7861], ["H", "2i", 0.303, 0.3509, 0.9549], ["H", "2i", 0.2989, 0.9128, -0.0209], ["H", "2i", 0.3135, 0.7186, 0.4902], ["H", "2i", 0.3454, 0.5856, 0.6637], ["H", "2i", 0.3962, 0.2723, 0.0892]], "relaxed_in": "r²SCAN+rVV10", "starting_structure": "a measured one from the Crystallography Open Database"}, "ground_state": {"method": "r²SCAN+rVV10", "program": "dft", "energy_above_hull_meV_per_atom": 207, "magnetic_order": "none"}, "notes_on_the_results": {"notes": ["Every transition is moved up by 0.74 eV, which makes the least direct gap 2.63 eV, as in HSE06. That is also its band gap.", "The transition across r²SCAN+rVV10's least direct gap, at the zone-boundary point k = (0, 0, 0.5), is weak: its Kane energy 2|p|²/m is 0.03 eV, as a mean over polarisations. The first transition at that point whose mean Kane energy is 1 eV or more lies 2.37 eV higher.", "Some polarisation reaches 1 per μm at 2.63 eV, and at 2.87 eV all of them do, a spread of 0.24 eV. The first polarisation lies at 31° from a and the last at 38° from b, 47° apart.", "Up to 10 eV, the mean ε₂, smoothed, has 5 peaks, of which the lowest in energy and the most prominent are 5.8 at 3.5 eV, 5.9 at 5.1 eV, 4.1 at 5.9 eV and 2.6 at 8.0 eV.", "The mean index rises by 0.1696 from 656 to 486 nm, for an Abbe number of 6.5, which doesn't count, since the crystal absorbs at or near those wavelengths.", "Sunlight (AM1.5G) offers 4.7 mA/cm² above the band gap of 2.63 eV, of which a film 500 nm thick on a mirror, with no reflection at its front, absorbs 4.3. With only the radiative loss of a perfect absorber with that gap, a film's efficiency would be 9.1%."]}, "run_times": {"this_property": ["HSE06 single point with band energies (52 atoms, 36 k-points, bands at 6 k-points): 44 s on 32 vCPUs (AMD EPYC).", "r²SCAN+rVV10 single point with independent-particle optics, 2 runs (52 atoms, 36 k-points): 25 s (1 k-point for the optics, 67 empty bands) and 5.6 min (120 empty bands) on 16 vCPUs (AMD EPYC).", "Together these used 2.0 vCPU-hours."]}}